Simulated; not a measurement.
{"formula": "AlN", "space_group": "P6_3mc", "property": "the optical frequencies, with the atoms that move in each", "method": {"name": "lattice dynamics at Γ, starting from the crystal as relaxed in vdW-DF3-opt2", "program": "VASP 6.6.1", "run_in": "vdW-DF3-opt2", "as_run": ["VASP calculated the vibrations at Γ from displacements in vdW-DF3-opt2, for the relaxed crystal."], "in_general": "The harmonic frequencies at the zone centre of the primitive cell are calculated in the ground state's own method and magnetic order, for a metal or an insulator. They leave out the longitudinal shift, anharmonicity and the rest of the zone, so they can't show that a crystal is stable. Against 15 or more crystals' measurements, r²SCAN's and HSE06's highest frequency was typically 2 or 3% off, more if soft. Our DFT code gives the force constants, or VASP the forces on displaced atoms, from which our own scripts take them. The scripts impose the crystal's symmetry and the acoustic sum rule, and find the modes."}, "notes": ["VASP calculated the vibrations at Γ from displacements in vdW-DF3-opt2, for the relaxed crystal."], "structure": {"cell": {"a": 3.118, "c": 5}, "sites": [["Al", "2b", "1/3", "2/3", 0], ["N", "2b", "1/3", "2/3", 0.3814]], "relaxed_in": "vdW-DF3-opt2", "starting_structure": "a measured one from the Crystallography Open Database"}, "values": {"lowest_optical_vibration_at_Γ_in_cm⁻¹": 237, "highest_vibration_at_Γ_without_the_longitudinal_shift_in_cm⁻¹": 717}, "notes_on_the_results": {"notes": ["Optical vibrations at Γ in cm⁻¹, each with the element that has the largest share of its kinetic energy: 237 (×2, 71% Al), 545 (100% Al), 609 (66% N), 652 (×2, 71% N), 664 (×2, 66% N), 717 (100% N). In a polar crystal these are the transverse frequencies.", "Each element's frequency in cm⁻¹, if one of its atoms moved in every primitive cell, all in step, with the other atoms held, as a root mean square over sites and directions: Al 419 and N 573. That leaves out the forces between an atom and its own copies, the nearest 3.1 Å away, so an atom that moved alone could be far faster. The root mean square of all the frequencies at Γ, with the three acoustic ones as zero, is 502 cm⁻¹."]}, "run_times": {"this_calculation": ["VASP, vdW-DF3-opt2 forces in one displaced cell for Γ phonons, 4 runs (4 atoms, 320 k-points): 22 to 33 s each on 16 vCPUs, summing to 1.8 min."]}}